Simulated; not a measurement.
{"series": "C54 TiSi2(001) | about 7.5 F atoms per nm² | another conductor", "what_changes": "that conductor, and with it the match of the lattices", "about": "These values are gathered from the members' own records, and the series may have further members that aren't given here. A pair of members is compared in the methods that have both. The methods disagree on it if two put it in opposite orders, each by more than any stated margin, and it's otherwise too close to tell if one is within that margin. Signs are counted likewise. A percentage is null where the mean size is within the margin. Agreement between methods doesn't show that they're right.", "quantities": [{"quantity": "the specific resistance at 300 K, in fΩ m²", "methods_and_checks": ["Landauer transmission at zero bias between perfect leads, by plane-wave DFT, with every method on one structure. The value is 1/G − (1/G₁ + 1/G₂)/2, where G₁ and G₂ are the ballistic conductances of the two leads alone. A join with foreign atoms is in the lowest form that was found with the conductors' faces free to rearrange, and not as a process would leave it. Leads of one conductor are aligned or twinned, so their clean join has no ordinary grain boundary and little or no resistance, whereas two conductors' has its own. Its values can differ twofold between nearly tied forms, or between repeats. This method missed its lab check. On sharp joins of 27 pairs of elemental metals, the main method differed from the resistances measured in cold, mostly sputtered multilayers by a factor of 1.8 on average, with 16 too high, and several off by over threefold. A magnet counted by a quarter of the sum of its two spins' resistances. Without the 4 pairs that mix most in those samples the mean factor was 1.6. Where two pairs' measurements differ by over 75%, it ordered them rightly 83% of the time. Through a layer of h-BN it was many orders of magnitude under the one measurement, whose transferred sheet may not have been in clean contact. We found no usable measurement for a conducting liner, a residue or a compound's join."], "members": [{"member": "C54 TiSi2(001)", "note": "It has 6.8 per nm². From the bottom up, the repeat's layers of atoms around the F are 6 Si + 3 Ti / 6 Si + 3 Ti / 4 F + 2 Si + 1 Ti (over 0.8 Å) / 6 Si + 3 Ti / 6 Si + 3 Ti, with 2.1, 2.0, 2.0 and 2.1 Å between their mean heights. The plane there that the fewest bonds between the leads' atoms cross has 41% as many as in the lower crystal, counting a bond as fading from 2.62 to 2.93 Å. Other forms, in r²SCAN: 3.52 (0.08 J/m² higher) and 2.93 (0.09 J/m² higher).", "r²SCAN": 2.53, "PBEsol": 2.53, "LAK": 2.6}, {"member": "Mo(110)", "note": "It has 7.7 per nm². 4:11 cells of TiSi2:Mo, with their closest rows 13° apart and strains of up to 2.0%. From the bottom up, the repeat's layers of atoms around the F are 8 Si + 4 Ti / 8 Si + 4 Ti / 6 F + 4 Si + 3 Ti (over 1.3 Å) / 6 Si + 3 Mo + 2 Ti (over 0.8 Å) / 11 Mo, with 2.1, 2.4, 2.1 and 2.2 Å between their mean heights. The plane there that the fewest bonds between the leads' atoms cross has 57% as many as in the lower crystal, counting a bond as fading from 2.8 to 3.12 Å. Other forms, in r²SCAN: 3.82 (0.03 J/m² higher) and 3.2 (0.04 J/m² higher).", "r²SCAN": 3.97, "PBEsol": 3.77, "LAK": 4.1}], "agreement": {"margin": 0.02, "all methods": {"on_each_member's_sign": {"agree": 2, "disagree": 0}, "on_each_pair's_order": {"agree": 1, "disagree": 0}}, "PBEsol against r²SCAN": {"on_each_member's_sign": {"agree": 2, "disagree": 0}, "on_each_pair's_order": {"agree": 1, "disagree": 0}, "mean_difference": -0.1, "mean_absolute_difference_as_percent_of_the_mean_size": 3.1, "mean_absolute_difference_in_changes_between_members_as_percent_of_their_mean_size": 13.9}, "LAK against r²SCAN": {"on_each_member's_sign": {"agree": 2, "disagree": 0}, "on_each_pair's_order": {"agree": 1, "disagree": 0}, "mean_difference": 0.1, "mean_absolute_difference_as_percent_of_the_mean_size": 3.1, "mean_absolute_difference_in_changes_between_members_as_percent_of_their_mean_size": 4.2}}}, {"quantity": "the least work of separation that was found, with the foreign atoms free to take either face, in J/m²", "methods_and_checks": ["Plane-wave DFT, at 0 K, with the other methods as single points. A join with foreign atoms is in the lowest form that was found with the conductors' faces free to rearrange, and not as a process would leave it. Leads of one conductor are aligned or twinned, so their clean join has no ordinary grain boundary and little or no resistance, whereas two conductors' has its own. Its values can differ twofold between nearly tied forms, or between repeats. The work of separation is the least that was found for a cut at the join, with the foreign atoms free to take any place on either face, so a fast crack may need more. The leads' atoms only relax after each such move, though that can rebuild a face. None comes from or goes to the bulk on parting, so the faces keep any vacancies of the join. Works of adhesion missed our lab check, on 12 similar pairs, nearly all with Cu. Clean cells at 0 K differed from the measurements, most of which were made hot, by 99% of their size on average (10 too high)."], "members": [{"member": "C54 TiSi2(001)", "note": "It has 6.8 per nm². From the bottom up, the repeat's layers of atoms around the F are 6 Si + 3 Ti / 6 Si + 3 Ti / 4 F + 2 Si + 1 Ti (over 0.8 Å) / 6 Si + 3 Ti / 6 Si + 3 Ti, with 2.1, 2.0, 2.0 and 2.1 Å between their mean heights. The plane there that the fewest bonds between the leads' atoms cross has 41% as many as in the lower crystal, counting a bond as fading from 2.62 to 2.93 Å. On parting, 1 Si of the leads moved by over 1 Å (up to 2.1), and the work includes whatever that rebuilding gains.", "r²SCAN": 1.15, "PBEsol": 1.24, "RPBE": 0.59}, {"member": "Mo(110)", "note": "It has 7.7 per nm². 4:11 cells of TiSi2:Mo, with their closest rows 13° apart and strains of up to 2.0%. From the bottom up, the repeat's layers of atoms around the F are 8 Si + 4 Ti / 8 Si + 4 Ti / 6 F + 4 Si + 3 Ti (over 1.3 Å) / 6 Si + 3 Mo + 2 Ti (over 0.8 Å) / 11 Mo, with 2.1, 2.4, 2.1 and 2.2 Å between their mean heights. The plane there that the fewest bonds between the leads' atoms cross has 57% as many as in the lower crystal, counting a bond as fading from 2.8 to 3.12 Å. On parting, 2 Si of the leads moved by over 1 Å (up to 1.3), and the work includes whatever that rebuilding gains.", "r²SCAN": 1.47, "PBEsol": 1.7, "RPBE": 0.92}], "agreement": {"margin": 0.05, "all methods": {"on_each_member's_sign": {"agree": 2, "disagree": 0}, "on_each_pair's_order": {"agree": 1, "disagree": 0}}, "PBEsol against r²SCAN": {"on_each_member's_sign": {"agree": 2, "disagree": 0}, "on_each_pair's_order": {"agree": 1, "disagree": 0}, "mean_difference": 0.16, "mean_absolute_difference_as_percent_of_the_mean_size": 12.2, "mean_absolute_difference_in_changes_between_members_as_percent_of_their_mean_size": 43.7}, "RPBE against r²SCAN": {"on_each_member's_sign": {"agree": 2, "disagree": 0}, "on_each_pair's_order": {"agree": 1, "disagree": 0}, "mean_difference": -0.555, "mean_absolute_difference_as_percent_of_the_mean_size": 42.4, "mean_absolute_difference_in_changes_between_members_as_percent_of_their_mean_size": 3.1}}}]}